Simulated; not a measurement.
{"formula": "Sc2SeS2", "space_group": "Immm", "property": "point defect", "of": {"defect": "F on S's site"}, "method": {"name": "r²SCAN supercell at one k-point, searched from several starting structures in PBEsol, corrected for its size, and set against HSE06's band edges", "program": "VASP 6.6.1, with our DFT code for the band edges and the permittivity, and pydefect 0.10.1 for the correction", "known_error": "Twenty donors' levels were 0.15 eV from measured ones on average, but the seven deeper than 0.1 eV were 0.4 off and the worst 1.4; formation energies were 0.5 eV off for Schottky and Frenkel pairs, nearly all in halides, and a like calculation of neutral oxygen vacancies was 0.8 eV off."}, "notes": ["Charges from +1 to −1 were calculated, in a supercell of 50 atoms whose images lie 10.9 Å apart. There, at one mean-value k-point, away from Γ, VASP relaxed eleven defect structures with PBEsol, and then, with r²SCAN, the best at each charge that the defect held. A relaxation stops, often at its first step in the second functional, once it is predicted to gain under 4 meV more in the first or 8 meV in the second, and that gain is counted. One that runs out of steps may have up to 50 meV left. The size correction (after Kumagai and Oba) uses a static permittivity of 15 to 22 by axis.", "Only the nearest neighbours are listed, so longer bonds may be left out.", "The remaining notes are on the crystal's structure and ground state.", "The gap in r²SCAN is typically 20 to 30% too narrow, by our tests."], "caution": "Some of these results are doubtful; see the notes after them.", "values": {"host_band_gap_eV": 2.13, "stable_charges": [1, 0], "transition_levels": [{"charges": "+1/0", "above_valence_band_eV": 2.11, "below_conduction_band_eV": 0.02, "kind": "shallow donor"}], "formation_energy_with_fermi_level_at_valence_band_top_eV": {"+1": -0.7, "0": 1.41}, "formation_energy_with_fermi_level_in_mid_gap_eV": 0.37, "growth_for_these_energies": {"favours_the_defect": "most", "chemical_potentials_from_elements_at_0_K_eV": {"F": -4.8, "S": -1.92}, "in_equilibrium_with": ["the phases into which the crystal would decompose, in its place", "solid Sc₂S₃ from the Materials Project", "solid ScF₃ from the Materials Project", "solid Sc₃S₄ (structure by analogy)"]}}, "structure": {"cell": {"a": 3.765, "b": 5.112, "c": 11.86}, "sites": [["Sc", "4i", 0, 0, 0.1631], ["Se", "2b", 0, 0.5, 0.5], ["S", "4j", 0.5, 0, 0.3098]], "relaxed_in": "r²SCAN", "starting_structure": "a calculated one, made by putting other elements into a structure from the Materials Project or the Crystallography Open Database and relaxing it with the learned potential PET-OMat"}, "ground_state": {"method": "r²SCAN", "program": "our DFT code", "energy_above_hull_meV_per_atom": 13, "magnetic_order": "none"}, "notes_on_the_results": {"notes": ["Aligned by the mean electrostatic potential, HSE06's valence-band top lies 0.27 eV below r²SCAN's, and its conduction-band bottom 0.28 eV above r²SCAN's, whose gap is 1.59 eV with the supercell's settings. Unless it is said below, a deep level stays put while those edges move, so its depth changes by that edge's shift.", "The level (+1/0) is shallow: no deeper state of its electron was found by a search that began in PBEsol, and a hydrogen-like model with a calculated band mass of 0.5 free-electron masses binds it by roughly 0.021 eV.", "At a charge of +1, it has 3 Sc at 2.26 to 2.33 Å, where S had 4 Sc at 2.57 Å (of which 1 Sc is now 3.35 Å away), and lies 0.6 Å off the site.", "These energies put the crystal 13 meV per atom above its competing phases of other formulas, which is within the functional's error, so it is taken as level with them, which narrows the chemical potentials' range or fixes them.", "At a charge of −1 the extra electrons spread widely from each of the search's usual starting structures that settled in PBEsol, whose conduction band lies too low. So four distorted starting structures were relaxed again at a k-point where that band lies 0.20 eV higher. None gave a settled structure with those electrons localised in the gap. A DX centre isn't ruled out.", "F₂ is taken as no richer than at 1000 K and 1 bar, and all else is at 0 K. With the Fermi level less than 0.70 eV above the valence-band top its energy is below zero, so it would form until it had pushed the Fermi level back."]}, "run_times": {"this_property": ["Our DFT code, r²SCAN single point (5 atoms, 72 k-points): 5 s on 4 vCPUs (AMD EPYC).", "Our DFT code, HSE06 single point with band energies (5 atoms, 72 k-points, bands at 3 k-points): 80 s on 16 vCPUs (AMD EPYC).", "Our DFT code, r²SCAN single point with band energies (5 atoms, 243 k-points, bands at 4 k-points): 9 s on 4 vCPUs (AMD EPYC).", "Our DFT code, r²SCAN DFPT Γ-point phonons, permittivity and Born charges with their ground state (5 atoms, 144 k-points, further k-points of its own for the field's response): 17 s on 16 vCPUs (AMD EPYC).", "pydefect, finite-size charge corrections, 10 runs: 2 to 4 s each on 4 vCPUs, summing to 29 s.", "Its runs, timed or not, include those on the perfect crystal, and any on an element, but not those behind its hull of competing phases."]}}